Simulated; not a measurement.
{"material": "amorphous Sb₁₉Ge₁₂Te₃₈Se₃₁", "nominal_atomic_percent": {"Ge": 12.0, "Sb": 19.0, "Se": 31.0, "Te": 38.0}, "how_its_cells_were_made": "A learned potential (a NEP) cooled 6 melts of about 100 atoms (starting temperature 1200 K) at 0.7 K/ps, under 0.3 GPa, and another, PET-MAD, annealed them. VASP, in r²SCAN+rVV10 without spin, then relaxed each glass's atoms and volume at 0 K. The melts were cooled under a load, which was chosen to bring six trial glasses near their measured densities. So fast a quench leaves more disorder than a real glass has, and the composition may really crystallise or unmix.", "cell": "Number 2 of 6. One cell's values scatter about the glass's.", "atoms_in_the_cell": {"Ge": 12, "Sb": 20, "Se": 32, "Te": 39}, "structure": {"method": "A learned potential's quench, last relaxed in r²SCAN+rVV10 by our DFT code.", "cubic_cell_side_angstrom": 15.095, "positions_angstrom": {"Ge": [[2.12, 13.09, 13.7], [10.07, 11.07, 14.41], [2.12, 10.53, 8.11], [6.6, 13.32, 3.95], [3.98, 11.11, 11.26], [8.81, 5.45, 5.83], [7.17, 2.62, 12.35], [14.97, 3.29, 2.45], [8.02, 7.77, 5.3], [8.53, 14.41, 7.21], [11.58, 2.92, 1.73], [6.74, 5.62, 3.02]], "Sb": [[7.85, 13.32, 0.55], [10.25, 9.94, 7.12], [5.3, 12.09, 7.47], [14.35, 12.6, 7.59], [7.87, 8.53, 0.87], [7.47, 7.34, 9.47], [13.62, 2.66, 10.53], [0.87, 12.74, 2.32], [3.89, 1.64, 14.58], [3.49, 0.58, 4.16], [3.74, 2.29, 10.54], [1.43, 7.88, 0.21], [2.97, 5.43, 3.0], [14.97, 14.49, 11.13], [11.87, 6.33, 3.75], [4.27, 5.87, 14.3], [13.39, 9.71, 2.57], [9.66, 0.49, 3.68], [1.45, 3.79, 7.03], [11.71, 6.59, 9.13]], "Se": [[12.11, 5.24, 1.38], [7.0, 0.39, 3.17], [1.93, 3.2, 3.94], [15.05, 10.12, 7.27], [6.65, 11.72, 2.21], [9.43, 1.3, 6.2], [11.96, 8.01, 6.88], [7.27, 8.79, 7.31], [10.3, 8.78, 15.09], [14.1, 10.78, 0.3], [6.01, 7.68, 3.96], [2.86, 12.79, 8.11], [9.27, 2.6, 2.26], [5.09, 4.28, 1.96], [14.36, 5.68, 4.32], [14.18, 12.2, 10.13], [4.4, 13.19, 4.78], [2.1, 10.77, 14.29], [7.19, 4.1, 4.74], [14.94, 13.65, 13.66], [10.89, 4.45, 5.23], [10.33, 12.65, 1.08], [2.31, 9.64, 10.33], [8.03, 3.78, 14.26], [13.78, 12.0, 3.62], [7.8, 11.46, 13.77], [12.59, 0.41, 11.33], [3.06, 13.33, 11.51], [2.19, 1.94, 12.65], [3.91, 7.82, 1.06], [8.66, 6.17, 1.72], [8.29, 12.68, 5.54]], "Te": [[4.11, 5.13, 6.55], [6.74, 7.64, 13.41], [11.88, 4.59, 11.89], [0.9, 14.66, 4.39], [8.82, 5.78, 12.88], [14.31, 5.97, 12.37], [0.81, 8.57, 3.36], [5.92, 0.45, 12.93], [1.5, 5.03, 0.55], [4.54, 10.39, 13.68], [8.41, 4.92, 8.36], [9.94, 8.4, 10.45], [3.69, 14.07, 0.49], [0.11, 0.98, 8.24], [12.83, 1.97, 3.76], [3.52, 7.02, 8.53], [6.28, 14.85, 8.45], [6.23, 11.13, 10.06], [9.6, 9.56, 4.34], [2.52, 10.77, 3.56], [11.81, 3.03, 8.44], [13.32, 9.54, 13.26], [3.79, 9.24, 6.64], [14.86, 6.21, 6.81], [3.28, 1.18, 6.96], [10.17, 13.38, 9.02], [11.75, 12.31, 6.44], [0.67, 1.31, 0.81], [8.85, 14.31, 11.36], [12.75, 0.82, 7.06], [5.46, 4.36, 11.37], [14.18, 2.68, 14.09], [11.67, 11.6, 12.45], [1.93, 4.41, 9.81], [9.14, 1.92, 10.75], [2.44, 7.21, 12.59], [14.11, 7.74, 10.18], [11.75, 1.59, 14.62], [5.59, 2.6, 7.5]]}}, "density": {"method": "The volume that VASP's r²SCAN+rVV10 gave after the learned potential's quench.", "known_error": "It was about 4% under the measured density in 32 chalcogenide glasses and films.", "g_per_cm3": 5.22}, "thermal_conductivity": {"method": "Calculated by the harmonic theory of Allen and Feldman, in r²SCAN+rVV10 without spin, by our plane-wave PAW DFT code. That relaxed the cell's atoms again at its volume, to 0.003 eV/Å, and found its force constants by perturbation theory, at 300 eV and Γ. They were interpolated to 4×4×4 wavevectors, with the long-ranged forces of the Born charges. A mode's diffusivity sums its couplings to the others by the heat flux, and we gave that sum's delta function a Gaussian's standard deviation of 0.29 meV, which is four spacings of the lower half of the modes. The modes have Bose–Einstein statistics, and the structure is frozen at every temperature. Anharmonicity, the long free paths of sound waves, any electrons' heat and a film's interfaces are left out.", "known_error": "It usually reads low, and it failed its check on changes. For about 35 chalcogenide glasses and films at room temperature, it gave a median of about 0.75 of the measured value, and 0.6 to 1.15 for eight in ten. Most bulk selenides read about 0.7, as did Ge₂Sb₂Te₅, the best-measured film, while one laboratory's films and two Te-rich glasses mostly read high. It followed the changes among bulk Ge–Ga–Se glasses, but among like tellurides it did worse than assuming none. Other temperatures are unchecked, and many such glasses soften or crystallise below 600 K.", "at_300_k_w_per_m_k": 0.135, "along_x_y_and_z_at_300_k_w_per_m_k": [0.133, 0.144, 0.127], "by_temperature_w_per_m_k": {"100 K": 0.127, "150 K": 0.131, "200 K": 0.133, "250 K": 0.134, "300 K": 0.135, "400 K": 0.135, "500 K": 0.135, "600 K": 0.136}}, "dielectric_response": {"method": "Perturbation theory in r²SCAN+rVV10 by our DFT code, on one shifted k-point, with the ions' part from the harmonic modes at Γ. One soft mode can dominate that part in a cell.", "known_error": "These weren't checked against measurements, and defect levels in a quenched cell's gap can inflate them. In 99 chalcogenide cells the electronic constant was a median 6% above that of a method in VASP, and the static one 9%. In this cell, the program warned that the k-points may be too few for this response.", "electronic_dielectric_constant": 12.3, "static_dielectric_constant": 34.2, "mean_born_charges_e": {"Ge": 2.45, "Sb": 3.03, "Se": -1.7, "Te": -0.92}}, "run_times": ["r²SCAN+rVV10 relaxation, perturbation theory with a field and Allen–Feldman sums in our DFT code (103 atoms): 3,803 s on 16 vCPUs (AMD EPYC)."]}